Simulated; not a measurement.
{"reaction": "MoCl5(NMe2) → MoCl5 + NMe2", "what": "Loss of NMe2 from pentachloro(dimethylamido)molybdenum as a radical, in the gas", "ligands": {"NMe2": "dimethylamido"}, "about": "Each species is calculated as one uncharged molecule in vacuum, in its lowest form found, whatever its form in a real solid, liquid or vapour. Molecules are chosen to fill series, and some have never been made.", "series": ["Loss of X from MoCl5X as a radical, in the gas", "Loss of NMe2 from Mo(NMe2)Z5 as a radical, in the gas"], "method": {"program": "The DFT code, in Gaussian basis sets, with all electrons and scalar relativity (X2C).", "structures": "Shapes, conformers and spins were searched with the learned potential OrbMol-v2. The lowest few of each spin were then relaxed in PBE0-D3(BJ), which also gave the harmonic vibrations. That used x2c-TZVPPall on C and H, and the energies' basis on other atoms.", "energies": "Single points on those structures, each with a search for lower electronic states, in x2c-TZVPPall (quadruple zeta from K on) with added diffuse functions, and with no counterpoise correction. Open shells are unrestricted, and so is a singlet where that lowers it. Each species has the spin that is lowest in ωB97M-V, which is the main method. ωB97M(2) is a double hybrid. Its second-order term can fail badly for a partly filled d shell, above all in the first row.", "CCSD(T)": "On restricted Hartree–Fock orbitals, in x2c-TZVPPall, plus MP2's change on going to x2c-QZVPPall with added diffuse functions. Hf to Hg instead have cc-pwCVTZ-PP and cc-pwCVQZ-PP, with core potentials. The valence is correlated, with any shells just under it, and the rest is frozen. It isn't extrapolated to a complete basis.", "thermal_terms": "An ideal gas at 1 bar, of rigid rotors with PBE0-D3(BJ)'s unscaled harmonic vibrations. The entropy of modes under about 100 cm⁻¹ is damped by Grimme's formula. Only one conformer counts, so entropies and free energies of floppy molecules are rough. All the methods share these terms, and the spin–orbit shift.", "charges_and_bond_orders": "Intrinsic charges and spin populations come from the DFT code's own form of intrinsic atomic orbitals, and bond orders are Wiberg–Mayer indices in similar orbitals.", "spin_orbit_coupling": "Its shift is that of self-consistent two-component PBE0, in a triple-zeta basis with spin–orbit core potentials on heavy atoms. A light degenerate radical has its first-order lowering instead, and a free F, Cl or Br atom has its hydride's shift plus that lowering (an atom's from the DFT code's built-in PBE atom)."}, "check_against_measurements": "This reaction counts as unchecked, as the check had too few cases like it. On 30 measured transition metals' bond enthalpies (nearly all to F, Cl or methyl, and none of them to Zr or Hf), ωB97M-V is off by a mean of 18 kJ/mol (4.8%), and passes the marks that were set beforehand.", "check_of_the_search": "Of 139 random reactions that were searched again, with 2.5 times the effort and other random starts, 0 of 263 species and 2 of 32 saddles came out over 4 kJ/mol lower. The largest fall in a barrier was 41 kJ/mol (13%). The reaction enthalpies moved by a mean of 0.1 kJ/mol (0.04%). That leaves out 1 whose repeat hadn't ended.", "doubts": ["Some of these results are doubtful; see the notes after them."], "products_less_reactants": {"enthalpy_at_298_K_kJ_per_mol": {"ωB97M-V": 110.4, "PBE0-D3(BJ)": 130.5, "r²SCAN-D4": 150.9, "ωB97M(2)": 153.0, "CCSD(T)": 163.3}, "agreement": "The 5 values agree on its sign. They span 53 kJ/mol, or 48% of ωB97M-V's.", "its_parts_kJ_per_mol": {"ωB97M-V electronic energy": 122.0, "spin–orbit shift": -1.7, "PBE0-D3(BJ) zero-point energy": -11.8, "heating to 298 K": 1.9}, "PBE0-D3(BJ)_entropy_at_298_K_J_per_mol_K": 186, "ωB97M-V_Gibbs_energy_at_1_bar_kJ_per_mol": {"298 K": 55, "500 K": 16, "700 K": -22}, "D3(BJ)_dispersion's_part_of_PBE0's_value_kJ_per_mol": 26.6}, "the_broken_bond_in_PBE0-D3(BJ)": {"ligand": "NMe2", "distances_Å": {"Mo–N": 1.948}, "bond_order": 1.1, "relaxed_force_constant_N_per_m": 282, "ligand's_intrinsic_charge_e": 0.13, "ligand's_Bader_charge_e": -0.03, "electronic_energy_to_part_the_unrelaxed_fragments_kJ_per_mol": 247, "their_relaxation_afterwards_kJ_per_mol": {"the rest": -96, "the ligand": -8}}, "ceilings_on_the_rate": {"method": "A rough ceiling, as no path was searched: the equilibrium constant, times the rate at which the two products would rejoin if every collision of hard spheres 5 Å across did so, and at most kT/h. A barrier to rejoining, a change of spin or the need to line up makes the real rate lower, perhaps by powers of ten. It's the forward rate alone, in the high-pressure limit, so a small molecule at a reactor's pressure can be far slower, and a surface far faster. The rates aren't checked against measurements, and an error of 10 kJ/mol changes one 8-fold at 300 °C. The methods share their entropies, whose error can be tenfold too, and isn't in the spread.", "200 °C": {"log10_of_the_rate_per_s": {"ωB97M-V": 7.4, "PBE0-D3(BJ)": 5.2, "r²SCAN-D4": 3.0, "ωB97M(2)": 2.7, "CCSD(T)": 1.6}, "spread_across_methods_in_powers_of_ten": 5.8, "in_ωB97M-V": {"set_by": "the products' parting", "ΔH_kJ_per_mol": 109, "log10_of_the_prefactor_of_exp(−ΔH/RT)_per_s": 19.5}}, "300 °C": {"log10_of_the_rate_per_s": {"ωB97M-V": 9.5, "PBE0-D3(BJ)": 7.7, "r²SCAN-D4": 5.8, "ωB97M(2)": 5.6, "CCSD(T)": 4.7}, "spread_across_methods_in_powers_of_ten": 4.8, "in_ωB97M-V": {"set_by": "the products' parting", "ΔH_kJ_per_mol": 108, "log10_of_the_prefactor_of_exp(−ΔH/RT)_per_s": 19.4}}, "400 °C": {"log10_of_the_rate_per_s": {"ωB97M-V": 11.0, "PBE0-D3(BJ)": 9.4, "r²SCAN-D4": 7.9, "ωB97M(2)": 7.7, "CCSD(T)": 6.9}, "spread_across_methods_in_powers_of_ten": 4.1, "in_ωB97M-V": {"set_by": "the products' parting", "ΔH_kJ_per_mol": 107, "log10_of_the_prefactor_of_exp(−ΔH/RT)_per_s": 19.3}}}, "species": [{"species": "MoCl5(NMe2)", "name": "pentachloro(dimethylamido)molybdenum", "formula": "C2H6Cl5MoN", "spin": "singlet", "⟨S²⟩_in_ωB97M-V": 0.219, "starts_relaxed": {"by the learned potential": 24, "by DFT, until clearly higher": 1}, "in_PBE0-D3(BJ)": {"bonds_to_the_centre": [{"ligand": "Cl", "count": 2, "distances_Å": {"Mo–Cl": 2.311}, "bond_order": 0.83, "relaxed_force_constant_N_per_m": 196, "ligand's_intrinsic_charge_e": -0.31}, {"ligand": "Cl", "count": 3, "distances_Å": {"Mo–Cl": 2.299}, "bond_order": 0.87, "relaxed_force_constant_N_per_m": 178, "ligand's_intrinsic_charge_e": -0.28}, {"ligand": "NMe2", "count": 1, "distances_Å": {"Mo–N": 1.948}, "bond_order": 1.1, "relaxed_force_constant_N_per_m": 282, "ligand's_intrinsic_charge_e": 0.13}], "angles_degrees": {"Cl–Mo–Cl": [89, 90, 91, 178, 180], "Cl–Mo–N": [89, 91, 179]}, "centre's_charge_e": {"intrinsic": 1.3, "Bader": 2.31}, "centre's_intrinsic_spin_population": 0.0, "dipole_moment_D": 5.65, "highest_filled_level_eV": -8.12, "orbital_gap_eV": 3.03, "zero_point_energy_kJ_per_mol": 232.3, "entropy_at_298_K_J_per_mol_K": 494, "strongest_harmonic_infrared_bands_[cm⁻¹,km/mol]": [[324, 33], [372, 389], [390, 77], [463, 41], [3151, 33]], "atoms_Å": "Mo 0.000 0.000 0.000; Cl -1.819 0.307 -1.392; Cl 0.467 -2.011 -1.010; Cl -1.337 -1.051 1.546; Cl 1.344 1.060 -1.540; Cl -0.410 2.003 1.052; C 2.830 -0.696 0.648; N 1.556 -0.249 1.146; C 1.533 0.073 2.552; H 3.174 -0.011 -0.135; H 3.568 -0.755 1.446; H 2.709 -1.675 0.171; H 2.372 -0.391 3.070; H 0.590 -0.249 2.996; H 1.587 1.164 2.668"}}, {"species": "MoCl5", "name": "molybdenum pentachloride", "formula": "Cl5Mo", "spin": "doublet", "⟨S²⟩_in_ωB97M-V": 0.757, "starts_relaxed": {"by the learned potential": 16, "by DFT, until clearly higher": 6}, "in_PBE0-D3(BJ)": {"bonds_to_the_centre": [{"ligand": "Cl", "count": 2, "distances_Å": {"Mo–Cl": 2.229}, "bond_order": 1.02, "relaxed_force_constant_N_per_m": 234, "ligand's_intrinsic_charge_e": -0.21}, {"ligand": "Cl", "count": 2, "distances_Å": {"Mo–Cl": 2.291}, "bond_order": 0.89, "relaxed_force_constant_N_per_m": 210, "ligand's_intrinsic_charge_e": -0.31}, {"ligand": "Cl", "count": 1, "distances_Å": {"Mo–Cl": 2.205}, "bond_order": 1.07, "relaxed_force_constant_N_per_m": 226, "ligand's_intrinsic_charge_e": -0.17}], "angles_degrees": {"Cl–Mo–Cl": [89, 93, 119, 121, 174]}, "centre's_charge_e": {"intrinsic": 1.2, "Bader": 2.09}, "centre's_intrinsic_spin_population": 0.89, "dipole_moment_D": 0.82, "highest_filled_level_eV": -7.73, "orbital_gap_eV": 2.44, "zero_point_energy_kJ_per_mol": 17.7, "entropy_at_298_K_J_per_mol_K": 401, "strongest_harmonic_infrared_bands_[cm⁻¹,km/mol]": [[151, 13], [180, 4], [396, 198], [429, 148], [452, 115]], "atoms_Å": "Mo 0.000 0.000 0.000; Cl -1.721 0.029 -1.417; Cl -1.262 -1.284 1.418; Cl 0.102 1.559 1.590; Cl 1.571 -1.539 -0.168; Cl 1.106 1.438 -1.401"}}, {"species": "NMe2", "name": "dimethylaminyl radical", "formula": "C2H6N", "smiles": "C[N]C", "spin": "doublet", "⟨S²⟩_in_ωB97M-V": 0.754}], "notes_on_the_results": {"doubts": ["ωB97M-V's reaction energy is 53 kJ/mol below CCSD(T)'s 175 (both electronic), so the main value is unsure.", "In ωB97M-V, MoCl5(NMe2) is a mixture of spins (⟨S²⟩ is 0.22, against 0.00 for a pure singlet), and its energy isn't corrected for that.", "The DFT code warned of MoCl5(NMe2) in r²SCAN-D4 (changed spin), so that method's value is less sure."]}, "run_times": ["search over shapes, conformers and spins, with the learned potential OrbMol-v2, 3 runs (6 to 15 atoms): 11 to 77 s each on 4 vCPUs (AMD EPYC).", "PBE0-D3(BJ) relaxations and vibrations, in the DFT code (15 atoms): 448 s on 8 vCPUs (AMD EPYC).", "single points in four functionals, with PBE0's charges and bond orders, in the DFT code (15 atoms): 471 s on 8 vCPUs (AMD EPYC).", "PBE0-D3(BJ) relaxations and vibrations, in the DFT code, 2 runs (6 to 9 atoms): 16 to 1,957 s each on 4 vCPUs (AMD EPYC).", "single points in four functionals, with PBE0's charges and bond orders, in the DFT code, 2 runs (6 to 9 atoms): 31 to 144 s each on 4 vCPUs (AMD EPYC).", "PBE0 single points without and with spin–orbit coupling, in the DFT code (15 atoms): 42 s on 8 vCPUs (AMD EPYC).", "CCSD(T) in a triple-zeta basis, and MP2 in a quadruple-zeta one, in the DFT code (15 atoms): 498 s on 32 vCPUs (AMD EPYC).", "PBE0 single points without and with spin–orbit coupling, in the DFT code, 2 runs (6 to 9 atoms): 23 to 94 s each on 4 vCPUs (AMD EPYC).", "CCSD(T) in a triple-zeta basis, and MP2 in a quadruple-zeta one, in the DFT code (6 atoms): 484 s on 16 vCPUs (AMD EPYC).", "CCSD(T) in a triple-zeta basis, and MP2 in a quadruple-zeta one, in the DFT code (9 atoms): 28 s on 8 vCPUs (AMD EPYC).", "PBE0-D3(BJ) single points of the two unrelaxed fragments, in the DFT code (6 atoms): 41 s on 4 vCPUs (AMD EPYC)."]}